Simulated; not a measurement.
{"formula": "La2PtAg", "space_group": "P2_1/m", "property": "electric field gradients and quadrupole couplings", "method": {"name": "r²SCAN", "program": "dft", "known_error": "These runs use's own PAW data, which differ from the ground state's."}, "notes": ["The gradients are for atoms at rest. Vzz is the tensor's principal value of largest size. A coupling is the size of eQVzz/h, for the isotope's tabulated quadrupole moment Q (Stone, IAEA, INDC(NDS)-0833, 2021). A site's number counts its element's sites in the structure's order.", "Spin–orbit coupling is left out, which can move the gradients at and beside Pt. In our tests it moved some heavy elements' by next to nothing, and Bi's in Bi₂Se₃ by over half.", "We haven't compared a gradient at Pt with measurement, so the known error doesn't cover it."], "caution": "Some of these results are doubtful; see the notes after them.", "structure": {"cell": {"a": 6.179, "b": 4.647, "c": 8.069, "beta": 111.7}, "sites": [["La", "2e", 0.2184, 0.25, 0.4383], ["La", "2e", 0.2407, 0.25, 0.9221], ["Pt", "2e", 0.6762, 0.25, 0.2936], ["Ag", "2e", 0.6741, 0.25, 0.7912]], "relaxed_in": "r²SCAN", "starting_structure": "a calculated one from the Alexandria database"}, "values": {"sites": {"La1": {"Vzz_1e21_V_per_m2": 2.87, "asymmetry": 0.44, "isotope": "139La", "quadrupole_coupling_size_MHz": 14.3, "highest_NQR_line_MHz": 3.0}, "La2": {"Vzz_1e21_V_per_m2": 3.54, "asymmetry": 0.67, "isotope": "139La", "quadrupole_coupling_size_MHz": 17.6, "highest_NQR_line_MHz": 3.6}, "Pt": {"Vzz_1e21_V_per_m2": 15.3, "asymmetry": 0.55, "Vzz_axis": "at 53° to its shortest bond (to La)"}, "Ag": {"Vzz_1e21_V_per_m2": 8.55, "asymmetry": 0.2}}}, "ground_state": {"method": "r²SCAN", "program": "dft", "energy_above_hull_meV_per_atom": 17, "magnetic_order": "none"}, "notes_on_the_results": {"notes": ["By Löwdin's projections in the DFT code, Pt's d orbitals hold 8.99 electrons, and dxy + dx²−y² − (dxz + dyz)/2 − dz² is −0.01, with z along the axis of Vzz. These counts move charge from anions to cations, so they compare only between sites with like neighbours, and to about 0.03 electron. A positive imbalance makes Vzz more positive, but uneven p orbitals, which aren't counted, often outweigh it.", "The gradient at Pt is what is left of large parts that cancel.", "At La1, La2 and Ag, a coarser mesh of k-points may change the gradient by up to a quarter, or by 0.04 × 10²¹ V/m² where it is small.", "The remaining notes are on the crystal's structure and ground state.", "The crystal lies 17 meV per atom above another structure of this formula, one built by analogy with a form of La₂CoAg, in space group P2_1/m too but with its atoms arranged differently."]}, "run_times": {"this_property": ["r²SCAN single point with electric field gradients (8 atoms, 1,820 k-points): 47 s on 16 vCPUs (Intel Xeon).", "r²SCAN single point with electric field gradients on a coarser k-mesh as a check (8 atoms, 864 k-points): 86 s on 4 vCPUs (Intel Xeon).", "r²SCAN single point (8 atoms, 420 k-points): 17 s on 16 vCPUs (AMD EPYC).", "Together these used 23 vCPU-minutes."]}}